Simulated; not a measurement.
{"title": "The resistivity that dilute Bi adds to W", "method": "Plane-wave PAW DFT in our DFT code, at 570 eV with a Fermi–Dirac smearing of 0.1 eV. In a small cell of 64 sites, r²SCAN relaxed each defect from one or more shaken starts with no symmetry, and the lowest end was searched for lower electronic and magnetic states in each functional but LAK, which is run without spin, and only where r²SCAN finds no moment. A moment that gains under 0.01 eV is dropped. That form, and up to two within 0.2 eV of it, were then relaxed with their symmetry held in a large cell of 216 sites at the crystal's own lattice, which chose between them. The resistivity is that of a lone defect in the infinite metal, to all orders in the large cell's self-consistent potential (on 4×4×4 k-points), and is averaged over its equivalent sites and orientations. One at.% is one defect for each 100 of the crystal's atoms. PBEsol, RPBE and LAK take the same structure, scaled to their own volume of the crystal. It's the cold, dilute limit, with no phonons, clusters or Kondo effect, and with no spin–orbit coupling unless that is named.", "our tests": "In our r²SCAN tests on about ten symmetric defects in six good metals, a denser mesh or a smearing of 0.04 eV changed the resistivity by at most 2%, and a cell of half the size by at most 4% (or 5% for one very weak scatterer). On 28 impurities' places, about twice as many fresh starts of the same kinds found nothing lower by more than about 0.01 eV, but other kinds of start often did. The functionals' spread is no bound on the error. Where H, B, C, N, O, F, P, S, Cl or Ar stands for a host atom, it was also searched from farther off that site. That found a lower form or pair at about one site in five, as their records say. Other guests had that search only in a few roomy hosts. About 600 of the searched sites also had a wider search in VASP, which led to a still lower form or pair at about 4% of them, so some of the rest probably have one too.", "lab check": "This method passed its lab check on elemental metals. The main method differed from the measured residual resistivities of 67 solutes and vacancies, in 12 elemental metals, by 30% on average, where our limit for passing is 35%. The 6 vacancies were off by a factor of 1.6 on average (5 too high), and the 12 solutes in cobalt by a factor of 1.6 on average (11 too low). The worst was a magnetic solute, too low by a factor of 4.9 in r²SCAN, but within a quarter in three other functionals. The main method differed from 6 less certain values, among them Ru's only two, by a factor of 2.3 on average. We found no measurement for Rh, Ir or a compound.", "host": {"formula": "W", "structure": "bcc", "space group": "Im-3m (229)", "a, b and c in r²SCAN, Å": [3.169, 3.169, 3.169]}, "defects": [{"defect": "Bi on the W site", "the added resistivity in the dilute limit, in µΩ·cm per at.%, as a mean over directions": {"r²SCAN": 9.91, "PBEsol": 9.15, "RPBE": 9.92, "LAK": 12.2}, "the methods' range, as % of their mean": 30, "that resistivity from the small cell, in r²SCAN": {"relaxed": 9.64, "with the host's atoms left on their sites": 10.0, "relaxed, with spin–orbit coupling": 14.4}, "the relaxed defect, in r²SCAN": {"nearest atoms' distances from it, Å (and those of their sites in the perfect crystal)": ["8 W at 2.83 (2.74)", "6 W at 3.18 (3.17)"], "largest move of a host atom, Å": 0.08, "swelling of the crystal at a fixed number of sites, Å³, from the stress": 6.7, "Bader charge, e": -0.24}, "search": {"starts": 1}, "doubts": ["Some of these results are doubtful; see the notes after them."], "notes_on_the_results": {"doubts": ["Spin–orbit coupling, which these values lack, raises the small cell's by 49%."]}}], "series": ["The resistivity of Bi in place of an atom in conductors for wiring", "The resistivity of foreign atoms on the W site of W"], "structures, in r²SCAN": {"crystal": {"primitive vectors, Å": [[-1.5845, 1.5845, 1.5845], [1.5845, -1.5845, 1.5845], [1.5845, 1.5845, -1.5845]], "atoms, Å": ["W 0 0 0"], "supercell, in primitive vectors": [[6, 0, 0], [0, 6, 0], [0, 0, 6]]}, "Bi on the W site": {"place in the crystal, Å": [0.0, 0.0, 0.0], "nearest atoms, from there": ["Bi 0 0 0", "W 1.634 1.634 -1.634", "W -1.634 -1.634 1.634", "W 1.634 -1.634 1.634", "W -1.634 1.634 -1.634", "W -1.634 1.634 1.634", "W 1.634 1.634 1.634", "W 1.634 -1.634 -1.634", "W -1.634 -1.634 -1.634", "W 3.183 0 0", "W -3.183 0 0", "W 0 3.183 0", "W 0 0 3.183", "W 0 -3.183 0", "W 0 0 -3.183", "W 0 -3.18 3.18", "W 0 3.18 -3.18", "W -3.18 0 3.18", "W 3.18 3.18 0", "W 3.18 0 3.18", "W -3.18 3.18 0", "W 0 3.18 3.18", "W 0 -3.18 -3.18", "W 3.18 0 -3.18", "W 3.18 -3.18 0", "W -3.18 0 -3.18", "W -3.18 -3.18 0"]}}, "run_times": ["r²SCAN relaxation of the perfect crystal in our DFT code (1 atoms): 5 s on 8 vCPUs (AMD EPYC).", "r²SCAN relaxations from several starts, without symmetry, in our DFT code (64 atoms): 1,257 s on 16 vCPUs (AMD EPYC 9755).", "r²SCAN search for lower electronic states in our DFT code (64 atoms): 798 s on 16 vCPUs (AMD EPYC 9755).", "PBEsol stresses of the perfect crystal, for its volume, in our DFT code (1 atoms): 7 s on 8 vCPUs (AMD EPYC).", "PBEsol search for lower electronic states in our DFT code (64 atoms): 182 s on 16 vCPUs (Intel Xeon 6975P-C).", "RPBE stresses of the perfect crystal, for its volume, in our DFT code (1 atoms): 7 s on 8 vCPUs (AMD EPYC).", "RPBE search for lower electronic states in our DFT code (64 atoms): 110 s on 16 vCPUs (AMD EPYC 9R45).", "r²SCAN relaxation in our DFT code (216 atoms): 300 s on 16 vCPUs (Intel Xeon 6975P-C).", "r²SCAN residual resistivity in our DFT code, 3 runs (64 to 216 atoms): 35 to 849 s each on 16 vCPUs (AMD EPYC 9755, AMD EPYC 9R45).", "PBEsol residual resistivity in our DFT code (216 atoms): 621 s on 16 vCPUs (Intel Xeon 6975P-C).", "RPBE residual resistivity in our DFT code (216 atoms): 799 s on 16 vCPUs (AMD EPYC 9755).", "LAK stresses of the perfect crystal, for its volume, in our DFT code (1 atoms): 7 s on 8 vCPUs (AMD EPYC).", "LAK residual resistivity in our DFT code, in which at least one calculation stopped for want of memory: 593 s on 16 vCPUs (Intel Xeon 6975P-C).", "LAK residual resistivity in our DFT code (216 atoms): 29 s on one H100.", "r²SCAN+SOC residual resistivity in our DFT code (64 atoms): 615 s on 16 vCPUs (AMD EPYC 9755).", "r²SCAN single point on the perfect supercell in our DFT code, 2 runs (64 to 216 atoms): 17 to 57 s each on 16 vCPUs (AMD EPYC).", "PBEsol single point on the perfect supercell in our DFT code (216 atoms): 54 s on 16 vCPUs (AMD EPYC).", "RPBE single point on the perfect supercell in our DFT code (216 atoms): 72 s on 16 vCPUs (AMD EPYC).", "r²SCAN stresses of the perfect crystal, for its volume, in our DFT code (1 atoms): 6 s on 8 vCPUs (AMD EPYC)."]}